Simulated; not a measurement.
{"material": "GdB₆ on 3C-SiC(001)", "family": "contacts to silicon carbide", "design": {"semiconductor": "3C-SiC", "face": "(001)", "contact": "GdB6"}, "name": "GdB₆ on 3C-SiC(001)", "semiconductor": "3C-SiC", "semiconductor_face": "(001)", "contact": "GdB6", "contact_structure": "relaxed from COD 1009053", "contact_space_group": "Pm-3m", "spin": "none, so any magnetic order is left out", "terminating_element": null, "segregated_element": null, "method": "Periodic cells of alternating semiconductor and contact, each with two interfaces and its own orientation of the contact, which takes the strain. The learned potential PET-MAD chose each cell's endings and arrangement. Our DFT code then relaxed all but the semiconductor's middle in r²SCAN (PAW, 480 eV). A barrier joins r²SCAN's Fermi level to the bulk's HSE06 band edges through the electrostatic potential in that middle, with spin–orbit coupling in the valence edge. It and the interface energy are means of the cell's two interfaces. The interface energy is against the bulk semiconductor and the strained contact, whose strain energy is the learned potential's, at the chemical potentials given, which are in the middle of any range that is left free, and against the pure element for any added atoms. That with no reservoir has each cell at the potentials that favour it least, of those that the two crystals allow. A relaxation has settled once its forces are under 0.12 eV/Å and the next step promises under 0.03 eV, or once they are under 0.35 eV/Å and two steps have gained under 0.03 eV.", "check_against_measurements": {"summary": "This method failed its comparison with measurements on such contacts. Against 8 published barriers of cleanly laid or reacted contacts on bare 6H-SiC, it was 0.39 eV off (root mean square), and 0.18 eV too high on average. Seven more, on oxygen-covered 3C-SiC, were 0.71 eV too low. Over all 15, the difference between two contacts was 0.51 eV off, which is worse than the 0.41 eV of predicting none, and had the right sign in only 12 of 23 pairs that differ by 0.2 eV or more. Most compounds, and interface energies, are unchecked. The calculated gaps are 0.11 to 0.14 eV under the measured ones in Hara's thesis (Kyoto University). So these values are this method's, and aren't known to be a real contact's.", "properties": {}}, "known_limit": "Where our DFT code holds a lanthanide's 4f shell in the core, it uses pslibrary's PAW files with an added f projector. That projector was set by agreement with VASP, so a repeat in VASP isn't wholly independent.", "notes": ["the 4f electrons of Gd are held in the core, as for a trivalent atom", "every interface is clean and at 0 K; the search lets the outer 3 to 4 Å of each crystal mix, which for a reactive metal can take up most or all of the contact, as that may be only 11 Å thick", "the search is short and can miss the lowest arrangement, and the barriers have no image lowering or band bending", "the k-mesh is shifted to leave out the zone's centre, so states at a band's very edge aren't sampled; a negative barrier means that the Fermi level lies in the band, and its size is rough", "VASP supplied the band edges' small steps from the k-mesh to the true extrema, and the spin–orbit shift", "the learned potential was given Y in place of Gd"], "electron_barrier_eV": 1.05, "hole_barrier_eV": 1.17, "hse06_band_gap_eV": 2.22, "interface_energy_J_per_m2": 2.08, "interface_energy_with_no_reservoir_J_per_m2": 2.8, "values_are": "means over the cells", "cells_without_a_result": 0, "barrier_standard_error_eV": 0.38, "barrier_standard_error_is": "from these cells' scatter", "chemical_potentials_against_the_elements_eV": {"Si": -0.36, "C": -0.36, "Gd": -1.75, "B": -0.29}, "cells": [{"contact_face": "(100)", "contact_strains_percent": [6.3, 6.3], "area_angstrom2": 37.9, "formula": "C40B40Gd8Si36", "electron_barrier_eV": 1.44, "hole_barrier_eV": 0.78, "interface_energy_J_per_m2": 1.68, "k_mesh": [4, 4, 1], "largest_force_eV_per_angstrom": 0.286, "relaxation_settled": true, "thickest_mixed_layer_angstrom": 0.0, "contact_atoms": 48, "contact_atoms_over_3.6_angstrom_from_the_semiconductors": 28, "structure_from_the_learned_potential": {"lattice_angstrom": [[6.157, 0.0, 0.0], [0.0, 6.157, 0.0], [-2.218, 2.218, 34.764]], "species": ["B", "B", "B", "B", "B", "B", "B", "B", "B", "B", "Gd", "Gd", "B", "B", "C", "C", "C", "C", "Si", "Si", "Si", "Si", "C", "C", "C", "C", "Si", "Si", "Si", "Si", "C", "C", "C", "C", "Si", "Si", "Si", "Si", "C", "C", "C", "C", "Si", "Si", "Si", "Si", "C", "C", "C", "C", "Si", "Si", "Si", "Si", "C", "C", "C", "C", "Si", "Si", "Si", "Si", "C", "C", "C", "C", "Si", "Si", "Si", "Si", "C", "C", "C", "C", "Si", "Si", "Si", "Si", "C", "C", "C", "C", "Si", "Si", "Si", "Si", "C", "C", "C", "C", "B", "B", "Gd", "Gd", "B", "B", "B", "B", "B", "B", "B", "B", "B", "B", "B", "B", "Gd", "Gd", "B", "B", "B", "B", "B", "B", "B", "B", "B", "B", "B", "B", "Gd", "Gd", "B", "B"], "cartesian_positions_angstrom": [[4.717, 2.451, -12.809], [1.639, 5.53, -12.809], [4.724, 0.637, -12.801], [1.645, 3.716, -12.801], [2.904, 2.468, -12.776], [5.982, 5.546, -12.776], [2.893, 0.617, -12.771], [5.972, 3.696, -12.771], [3.818, 1.542, -11.534], [0.739, 4.62, -11.534], [0.924, 1.539, -10.861], [4.003, 4.618, -10.861], [1.257, 4.623, -9.896], [4.336, 1.544, -9.896], [1.557, 3.219, -9.269], [4.635, 0.14, -9.268], [1.556, 6.026, -9.266], [4.634, 2.948, -9.266], [3.067, 0.009, -8.188], [6.146, 3.087, -8.188], [3.066, 3.077, -8.187], [6.145, 6.156, -8.187], [3.059, 1.542, -7.072], [3.098, 4.622, -7.074], [0.02, 1.543, -7.074], [6.137, 4.621, -7.072], [4.617, 1.541, -6.005], [1.538, 4.62, -6.005], [1.537, 1.541, -5.985], [4.616, 4.62, -5.985], [1.539, -0.002, -4.892], [1.539, 3.084, -4.892], [4.618, 0.006, -4.892], [4.618, 3.076, -4.892], [3.079, 3.079, -3.81], [3.079, 0.0, -3.81], [6.157, 3.079, -3.81], [6.157, 0.0, -3.81], [3.079, 4.618, -2.721], [3.079, 1.539, -2.721], [6.157, 4.618, -2.721], [6.157, 1.539, -2.721], [4.618, 1.539, -1.633], [4.618, 4.618, -1.633], [1.539, 1.539, -1.633], [1.539, 4.618, -1.633], [4.618, 3.079, -0.544], [4.618, 0.0, -0.544], [1.539, 3.079, -0.544], [1.539, 0.0, -0.544], [0.0, 0.0, 0.544], [0.0, 3.079, 0.544], [3.079, 0.0, 0.544], [3.079, 3.079, 0.544], [0.0, 1.539, 1.633], [0.0, 4.618, 1.633], [3.079, 1.539, 1.633], [3.079, 4.618, 1.633], [1.539, 4.618, 2.721], [1.539, 1.539, 2.721], [4.618, 4.618, 2.721], [4.618, 1.539, 2.721], [1.539, 0.0, 3.81], [1.539, 3.079, 3.81], [4.618, 0.0, 3.81], [4.618, 3.079, 3.81], [3.079, 3.077, 4.907], [3.079, -0.002, 4.907], [6.157, 3.076, 4.907], [6.158, -0.002, 4.907], [6.154, 1.538, 5.988], [3.075, 4.616, 5.989], [0.004, 4.616, 5.988], [3.083, 1.537, 5.988], [4.619, 4.613, 7.083], [1.54, 1.534, 7.082], [4.618, 1.535, 7.102], [1.54, 4.613, 7.102], [4.617, 6.135, 8.169], [1.539, 3.056, 8.168], [4.618, 3.096, 8.17], [1.54, 0.017, 8.17], [6.154, 6.14, 9.285], [3.075, 3.062, 9.285], [3.083, 6.141, 9.286], [0.005, 3.063, 9.286], [2.944, 4.63, 10.364], [6.022, 1.552, 10.364], [0.136, 4.631, 10.366], [3.214, 1.552, 10.366], [1.54, 4.325, 10.991], [4.618, 1.247, 10.99], [4.614, 4.002, 11.962], [1.535, 0.924, 11.962], [1.539, 3.801, 12.627], [4.618, 0.722, 12.627], [3.694, 5.957, 13.864], [0.616, 2.878, 13.864], [5.545, 5.967, 13.873], [2.466, 2.888, 13.873], [3.714, 1.63, 13.894], [0.636, 4.709, 13.894], [5.528, 1.625, 13.9], [2.449, 4.703, 13.9], [1.536, 3.771, 15.092], [4.615, 0.692, 15.092], [4.92, 4.04, 15.874], [1.841, 0.961, 15.874], [1.52, 3.733, 16.72], [4.598, 0.654, 16.72], [2.432, 4.647, 17.926], [5.511, 1.568, 17.926], [0.614, 4.661, 17.927], [3.693, 1.582, 17.927], [0.593, 2.806, 17.928], [3.671, 5.885, 17.928], [2.448, 2.826, 17.929], [5.526, 5.905, 17.929], [1.521, 3.734, 19.135], [4.6, 0.656, 19.135], [4.935, 4.034, 20.0], [1.856, 0.956, 20.0], [1.566, 3.757, 20.764], [4.645, 0.678, 20.764]]}, "structure_relaxed_in_r2scan": {"lattice_angstrom": [[6.157, 0.0, 0.0], [0.0, 6.157, 0.0], [-2.179, 2.225, 34.854]], "species": ["B", "B", "B", "B", "B", "B", "B", "B", "B", "B", "Gd", "Gd", "B", "B", "C", "C", "C", "C", "Si", "Si", "Si", "Si", "C", "C", "C", "C", "Si", "Si", "Si", "Si", "C", "C", "C", "C", "Si", "Si", "Si", "Si", "C", "C", "C", "C", "Si", "Si", "Si", "Si", "C", "C", "C", "C", "Si", "Si", "Si", "Si", "C", "C", "C", "C", "Si", "Si", "Si", "Si", "C", "C", "C", "C", "Si", "Si", "Si", "Si", "C", "C", "C", "C", "Si", "Si", "Si", "Si", "C", "C", "C", "C", "Si", "Si", "Si", "Si", "C", "C", "C", "C", "B", "B", "Gd", "Gd", "B", "B", "B", "B", "B", "B", "B", "B", "B", "B", "B", "B", "Gd", "Gd", "B", "B", "B", "B", "B", "B", "B", "B", "B", "B", "B", "B", "Gd", "Gd", "B", "B"], "cartesian_positions_angstrom": [[4.676, 2.448, -12.819], [1.597, 5.527, -12.819], [4.677, 0.627, -12.821], [1.599, 3.706, -12.821], [2.859, 2.459, -12.813], [5.938, 5.538, -12.813], [2.861, 0.612, -12.794], [5.939, 3.69, -12.794], [3.74, 1.533, -11.552], [0.661, 4.611, -11.552], [0.857, 1.526, -10.89], [3.936, 4.604, -10.89], [1.214, 4.621, -9.91], [4.293, 1.542, -9.91], [1.559, 3.223, -9.283], [4.638, 0.144, -9.283], [1.556, 6.013, -9.277], [4.634, 2.934, -9.277], [3.065, 0.004, -8.18], [6.143, 3.082, -8.18], [3.066, 3.077, -8.177], [6.145, 6.156, -8.177], [3.066, 1.54, -7.082], [3.116, 4.619, -7.086], [0.038, 1.541, -7.087], [6.144, 4.618, -7.082], [4.623, 1.542, -6.005], [1.544, 4.62, -6.004], [1.547, 1.537, -5.981], [4.626, 4.616, -5.98], [1.543, -0.006, -4.9], [1.543, 3.083, -4.905], [4.621, 0.005, -4.905], [4.622, 3.072, -4.901], [3.079, 3.079, -3.81], [3.079, 0.0, -3.81], [6.157, 3.079, -3.81], [6.157, 0.0, -3.81], [3.079, 4.618, -2.721], [3.079, 1.539, -2.721], [6.157, 4.618, -2.721], [6.157, 1.539, -2.721], [4.618, 1.539, -1.633], [4.618, 4.618, -1.633], [1.539, 1.539, -1.633], [1.539, 4.618, -1.633], [4.618, 3.079, -0.544], [4.618, 0.0, -0.544], [1.539, 3.079, -0.544], [1.539, 0.0, -0.544], [0.0, 0.0, 0.544], [0.0, 3.079, 0.544], [3.079, 0.0, 0.544], [3.079, 3.079, 0.544], [0.0, 1.539, 1.633], [0.0, 4.618, 1.633], [3.079, 1.539, 1.633], [3.079, 4.618, 1.633], [1.539, 4.618, 2.721], [1.539, 1.539, 2.721], [4.618, 4.618, 2.721], [4.618, 1.539, 2.721], [1.539, 0.0, 3.81], [1.539, 3.079, 3.81], [4.618, 0.0, 3.81], [4.618, 3.079, 3.81], [3.08, 3.082, 4.896], [3.079, -0.002, 4.898], [6.157, 3.08, 4.897], [6.158, 0.0, 4.897], [6.159, 1.542, 5.984], [3.071, 4.619, 5.989], [0.011, 4.621, 5.99], [3.08, 1.544, 5.984], [4.619, 4.626, 7.069], [1.54, 1.543, 7.075], [4.622, 1.544, 7.087], [1.544, 4.624, 7.104], [4.622, 6.146, 8.168], [1.543, 3.061, 8.177], [4.622, 3.114, 8.165], [1.543, 0.038, 8.183], [6.158, 6.138, 9.262], [3.088, 3.063, 9.26], [3.088, 6.139, 9.263], [0.001, 3.064, 9.261], [2.941, 4.631, 10.359], [6.021, 1.554, 10.356], [0.153, 4.632, 10.369], [3.23, 1.554, 10.366], [1.551, 4.281, 10.987], [4.63, 1.204, 10.984], [4.61, 3.922, 11.965], [1.532, 0.843, 11.963], [1.545, 3.726, 12.628], [4.624, 0.648, 12.626], [3.703, 5.927, 13.871], [0.625, 2.848, 13.872], [5.554, 5.925, 13.889], [2.476, 2.846, 13.889], [3.721, 1.584, 13.894], [0.642, 4.663, 13.894], [5.54, 1.586, 13.892], [2.462, 4.665, 13.892], [1.554, 3.745, 15.097], [4.632, 0.667, 15.097], [4.641, 3.917, 16.148], [1.563, 0.837, 16.149], [1.567, 3.776, 16.73], [4.646, 0.697, 16.731], [2.498, 4.712, 17.958], [5.576, 1.633, 17.958], [0.651, 4.712, 17.961], [3.729, 1.634, 17.961], [0.641, 2.864, 17.964], [3.719, 5.943, 17.964], [2.508, 2.866, 17.96], [5.586, 5.944, 17.96], [1.569, 3.781, 19.193], [4.648, 0.703, 19.193], [4.702, 3.895, 19.772], [1.622, 0.817, 19.772], [1.57, 3.765, 20.828], [4.649, 0.687, 20.828]]}}, {"contact_face": "(100)", "contact_strains_percent": [-4.9, -4.9], "area_angstrom2": 75.8, "formula": "C79B100Gd20Si80", "electron_barrier_eV": 0.67, "hole_barrier_eV": 1.55, "interface_energy_J_per_m2": 2.48, "rough_electron_barriers_at_the_semiconductors_upper_and_lower_faces_from_the_field_in_its_middle_eV": [0.53, 0.8], "k_mesh": [4, 4, 1], "largest_force_eV_per_angstrom": 0.059, "relaxation_settled": true, "thickest_mixed_layer_angstrom": 0.0, "contact_atoms": 120, "contact_atoms_over_3.6_angstrom_from_the_semiconductors": 90, "structure_from_the_learned_potential": {"lattice_angstrom": [[6.157, 6.157, 0.0], [-6.157, 6.157, 0.0], [3.126, 1.194, 36.935]], "species": ["B", "B", "B", "B", "B", "B", "B", "B", "B", "B", "B", "B", "B", "B", "B", "B", "B", "B", "B", "B", "B", "B", "B", "B", "B", "Gd", "Gd", "Gd", "Gd", "Gd", "B", "B", "B", "B", "B", "C", "C", "C", "C", "C", "C", "C", "Si", "Si", "Si", "Si", "Si", "Si", "Si", "Si", "C", "C", "C", "C", "C", "C", "C", "C", "Si", "Si", "Si", "Si", "Si", "Si", "Si", "Si", "C", "C", "C", "C", "C", "C", "C", "C", "Si", "Si", "Si", "Si", "Si", "Si", "Si", "Si", "C", "C", "C", "C", "C", "C", "C", "C", "Si", "Si", "Si", "Si", "Si", "Si", "Si", "Si", "C", "C", "C", "C", "C", "C", "C", "C", "Si", "Si", "Si", "Si", "Si", "Si", "Si", "Si", "C", "C", "C", "C", "C", "C", "C", "C", "Si", "Si", "Si", "Si", "Si", "Si", "Si", "Si", "C", "C", "C", "C", "C", "C", "C", "C", "Si", "Si", "Si", "Si", "Si", "Si", "Si", "Si", "C", "C", "C", "C", "C", "C", "C", "C", "Si", "Si", "Si", "Si", "Si", "Si", "Si", "Si", "C", "C", "C", "C", "C", "C", "C", "C", "Si", "Si", "Si", "Si", "Si", "Si", "Si", "Si", "C", "C", "C", "C", "C", "C", "C", "C", "Si", "Si", "Si", "Si", "Si", "Si", "Si", "Si", "B", "B", "B", "B", "B", "Gd", "Gd", "Gd", "Gd", "Gd", "B", "B", "B", "B", "B", "B", "B", "B", "B", "B", "B", "B", "B", "B", "B", "B", "B", "B", "B", "B", "B", "B", "B", "B", "B", "B", "B", "B", "B", "B", "Gd", "Gd", "Gd", "Gd", "Gd", "B", "B", "B", "B", "B", "B", "B", "B", "B", "B", "B", "B", "B", "B", "B", "B", "B", "B", "B", "B", "B", "B", "B", "B", "B", "B", "B", "B", "B", "B", "Gd", "Gd", "Gd", "Gd", "Gd", "B", "B", "B", "B", "B"], "cartesian_positions_angstrom": [[3.088, 3.628, -15.232], [0.15, 3.343, -15.168], [3.571, 5.087, -15.192], [1.62, 2.868, -15.188], [1.142, 9.994, -15.161], [0.389, 11.477, -15.188], [5.06, 5.807, -15.178], [-1.33, 2.589, -15.118], [-4.255, 6.069, -15.12], [2.824, 6.56, -15.116], [-3.528, 4.583, -15.091], [-2.315, 8.316, -15.098], [4.309, 7.288, -15.113], [0.634, 8.529, -15.04], [-0.854, 7.81, -15.017], [-3.774, 7.556, -15.056], [1.348, 7.046, -14.995], [-2.065, 4.068, -15.009], [-0.149, 6.318, -14.971], [-0.612, 4.819, -15.006], [-4.672, 4.953, -13.893], [-3.426, 8.82, -13.862], [3.934, 6.149, -13.844], [-0.886, 3.56, -13.771], [0.218, 7.467, -13.633], [0.272, 1.149, -13.448], [1.403, 4.95, -13.379], [-0.923, 9.982, -13.375], [2.746, 8.712, -13.218], [-2.229, 6.271, -13.042], [-4.667, 4.813, -12.236], [2.935, 3.002, -12.194], [3.45, 6.054, -12.169], [-0.311, 3.296, -12.095], [0.054, 7.471, -11.888], [3.117, 4.545, -11.539], [-3.255, 4.601, -11.479], [0.153, 10.826, -11.411], [-3.158, 7.83, -11.406], [3.175, 7.362, -11.384], [-0.038, 4.654, -11.382], [-0.04, 1.917, -11.354], [-1.57, 7.694, -10.456], [1.591, 7.607, -10.451], [-1.659, 4.636, -10.396], [-1.433, 10.8, -10.386], [1.499, 1.597, -10.353], [-1.525, 1.56, -10.346], [1.514, 4.624, -10.31], [-4.598, 4.606, -10.18], [-1.492, 9.24, -9.324], [-1.571, 6.18, -9.294], [1.545, 9.158, -9.263], [4.66, 6.158, -9.263], [-1.591, 3.106, -9.258], [1.536, 6.147, -9.25], [-4.63, 6.202, -9.228], [1.548, 3.105, -9.226], [-3.05, 9.25, -8.19], [-0.022, 6.154, -8.19], [3.094, 6.158, -8.181], [0.008, 9.205, -8.182], [-0.023, 3.1, -8.175], [-3.08, 6.192, -8.164], [3.07, 9.223, -8.154], [0.002, 0.007, -8.144], [3.095, 4.622, -7.087], [-3.089, 4.629, -7.083], [0.008, 10.758, -7.082], [-0.009, 7.684, -7.081], [-0.015, 4.628, -7.079], [-3.066, 7.721, -7.077], [-0.01, 1.556, -7.074], [3.082, 7.688, -7.071], [1.541, 4.621, -6.002], [1.54, 1.553, -5.995], [-1.532, 10.773, -5.991], [-1.548, 4.622, -5.99], [1.537, 7.69, -5.992], [1.539, 10.776, -5.989], [-1.538, 7.699, -5.985], [4.616, 7.698, -5.983], [-1.542, 3.082, -4.896], [-1.542, 6.159, -4.896], [-4.619, 6.164, -4.903], [1.539, 3.086, -4.901], [1.539, 6.154, -4.9], [1.539, 9.233, -4.9], [-1.538, 9.237, -4.895], [4.62, 6.156, -4.897], [0.0, 0.0, -3.81], [0.0, 3.079, -3.81], [-3.079, 3.079, -3.81], [-3.079, 6.157, -3.81], [3.079, 3.079, -3.81], [3.079, 6.157, -3.81], [0.0, 6.157, -3.81], [0.0, 9.236, -3.81], [0.0, 1.539, -2.721], [0.0, 4.618, -2.721], [-3.079, 4.618, -2.721], [-3.079, 7.696, -2.721], [3.079, 4.618, -2.721], [3.079, 7.696, -2.721], [0.0, 7.696, -2.721], [0.0, 10.775, -2.721], [1.539, 10.775, -1.633], [1.539, 1.539, -1.633], [4.618, 7.696, -1.633], [-1.539, 4.618, -1.633], [-1.539, 7.696, -1.633], [4.618, 4.618, -1.633], [1.539, 4.618, -1.633], [1.539, 7.696, -1.633], [-4.618, 6.157, -0.544], [1.539, 3.079, -0.544], [-1.539, 3.079, -0.544], [-1.539, 6.157, -0.544], [-1.539, 9.236, -0.544], [4.618, 6.157, -0.544], [1.539, 6.157, -0.544], [1.539, 9.236, -0.544], [-3.079, 3.079, 0.544], [-3.079, 6.157, 0.544], [0.0, 0.0, 0.544], [0.0, 3.079, 0.544], [0.0, 6.157, 0.544], [0.0, 9.236, 0.544], [3.079, 3.079, 0.544], [3.079, 6.157, 0.544], [-3.079, 4.618, 1.633], [-3.079, 7.696, 1.633], [0.0, 1.539, 1.633], [0.0, 4.618, 1.633], [0.0, 7.696, 1.633], [0.0, 10.775, 1.633], [3.079, 4.618, 1.633], [3.079, 7.696, 1.633], [4.618, 7.696, 2.721], [-1.539, 4.618, 2.721], [-4.618, 4.618, 2.721], [1.539, 1.539, 2.721], [1.539, 4.618, 2.721], [1.539, 7.696, 2.721], [-1.539, 7.696, 2.721], [4.618, 4.618, 2.721], [-1.539, 3.079, 3.81], [-1.539, 6.157, 3.81], [-4.618, 6.157, 3.81], [1.539, 3.079, 3.81], [1.539, 6.157, 3.81], [1.539, 9.236, 3.81], [-1.539, 9.236, 3.81], [4.618, 6.157, 3.81], [-0.002, -0.002, 4.901], [0.009, 3.065, 4.904], [-3.075, 3.064, 4.9], [-3.081, 6.146, 4.89], [3.07, 3.088, 4.903], [3.082, 6.154, 4.901], [0.003, 6.164, 4.89], [-0.002, 9.247, 4.9], [0.032, 4.619, 5.965], [-3.111, 7.691, 5.965], [-3.069, 4.602, 5.98], [-0.008, 7.708, 5.98], [-0.014, 10.79, 6.005], [3.095, 7.676, 6.004], [0.002, 1.518, 6.018], [3.075, 4.635, 6.018], [-1.494, 4.594, 7.025], [-1.584, 7.714, 7.023], [1.54, 10.767, 7.067], [1.542, 7.696, 7.067], [1.529, 4.648, 7.107], [-4.608, 7.659, 7.106], [4.628, 7.661, 7.125], [4.607, 4.643, 7.123], [-1.539, 6.155, 8.015], [1.542, 9.232, 8.113], [1.538, 3.075, 8.146], [-1.481, 3.077, 8.158], [-1.6, 9.229, 8.157], [-4.584, 6.11, 8.235], [1.506, 6.197, 8.236], [4.618, 6.151, 8.303], [-3.069, 3.278, 9.184], [-0.009, 9.026, 9.177], [-2.924, 5.837, 9.212], [-0.15, 6.474, 9.211], [0.058, 2.871, 9.231], [3.016, 3.266, 9.235], [0.061, 12.172, 9.408], [3.02, 6.284, 9.41], [2.71, 4.697, 10.657], [0.359, 1.45, 10.654], [3.171, 8.185, 10.701], [-0.079, 10.281, 10.687], [-1.532, 6.149, 10.766], [0.836, 7.455, 11.853], [-3.904, 4.829, 11.852], [-0.329, 3.707, 11.933], [4.617, 6.151, 11.939], [-2.744, 8.586, 11.925], [2.234, 4.862, 12.285], [0.847, 1.282, 12.275], [3.353, 8.515, 12.333], [-0.263, 9.937, 12.314], [-1.531, 6.146, 12.382], [1.057, 5.281, 13.586], [-4.126, 7.012, 13.567], [-2.4, 3.547, 13.623], [-0.668, 8.747, 13.61], [2.53, 6.011, 13.62], [-5.599, 6.284, 13.605], [1.291, 2.336, 13.609], [1.8, 3.8, 13.618], [-0.418, 5.782, 13.654], [-2.652, 6.512, 13.64], [2.274, 8.967, 13.657], [0.816, 9.485, 13.644], [-1.4, 10.226, 13.66], [-1.666, 2.07, 13.686], [-1.165, 7.269, 13.68], [-1.906, 5.025, 13.68], [0.083, 10.967, 13.671], [3.008, 7.485, 13.698], [-0.191, 1.602, 13.682], [3.281, 4.536, 13.685], [0.957, 1.218, 14.855], [-0.29, 9.846, 14.882], [-1.542, 6.146, 14.902], [3.379, 8.616, 14.913], [2.141, 4.911, 14.871], [4.626, 6.158, 15.72], [-2.759, 8.626, 15.711], [-3.996, 4.917, 15.693], [0.925, 7.391, 15.695], [-0.3, 3.683, 15.722], [0.949, 1.213, 16.472], [-0.298, 9.839, 16.489], [-1.546, 6.136, 16.505], [3.389, 8.627, 16.533], [2.149, 4.925, 16.49], [-0.185, 1.593, 17.703], [-1.422, 10.211, 17.726], [-2.648, 6.518, 17.743], [2.279, 8.982, 17.776], [1.042, 5.294, 17.727], [1.3, 2.339, 17.708], [0.068, 10.952, 17.734], [-1.164, 7.26, 17.716], [-2.394, 3.567, 17.787], [2.526, 6.036, 17.733], [-5.598, 6.263, 17.723], [-0.676, 8.723, 17.709], [-1.904, 5.032, 17.754], [3.021, 7.499, 17.763], [1.782, 3.808, 17.736], [-4.112, 7.01, 17.732], [0.812, 9.466, 17.731], [-0.421, 5.779, 17.723], [-1.65, 2.083, 17.762], [3.268, 4.55, 17.739], [0.92, 1.24, 18.949], [-0.306, 9.812, 18.957], [-1.511, 6.162, 18.962], [3.394, 8.595, 19.036], [2.137, 4.936, 18.985], [4.633, 6.127, 19.747], [-2.775, 8.627, 19.725], [-4.004, 4.931, 19.758], [0.942, 7.394, 19.839], [-0.301, 3.703, 19.807], [0.894, 1.26, 20.551], [-0.287, 9.801, 20.56], [-1.484, 6.154, 20.563], [3.372, 8.586, 20.676], [2.131, 4.948, 20.61]]}, "structure_relaxed_in_r2scan": {"lattice_angstrom": [[6.157, 6.157, 0.0], [-6.157, 6.157, 0.0], [3.094, 1.234, 37.072]], "species": ["B", "B", "B", "B", "B", "B", "B", "B", "B", "B", "B", "B", "B", "B", "B", "B", "B", "B", "B", "B", "B", "B", "B", "B", "B", "Gd", "Gd", "Gd", "Gd", "Gd", "B", "B", "B", "B", "B", "C", "C", "C", "C", "C", "C", "C", "Si", "Si", "Si", "Si", "Si", "Si", "Si", "Si", "C", "C", "C", "C", "C", "C", "C", "C", "Si", "Si", "Si", "Si", "Si", "Si", "Si", "Si", "C", "C", "C", "C", "C", "C", "C", "C", "Si", "Si", "Si", "Si", "Si", "Si", "Si", "Si", "C", "C", "C", "C", "C", "C", "C", "C", "Si", "Si", "Si", "Si", "Si", "Si", "Si", "Si", "C", "C", "C", "C", "C", "C", "C", "C", "Si", "Si", "Si", "Si", "Si", "Si", "Si", "Si", "C", "C", "C", "C", "C", "C", "C", "C", "Si", "Si", "Si", "Si", "Si", "Si", "Si", "Si", "C", "C", "C", "C", "C", "C", "C", "C", "Si", "Si", "Si", "Si", "Si", "Si", "Si", "Si", "C", "C", "C", "C", "C", "C", "C", "C", "Si", "Si", "Si", "Si", "Si", "Si", "Si", "Si", "C", "C", "C", "C", "C", "C", "C", "C", "Si", "Si", "Si", "Si", "Si", "Si", "Si", "Si", "C", "C", "C", "C", "C", "C", "C", "C", "Si", "Si", "Si", "Si", "Si", "Si", "Si", "Si", "B", "B", "B", "B", "B", "Gd", "Gd", "Gd", "Gd", "Gd", "B", "B", "B", "B", "B", "B", "B", "B", "B", "B", "B", "B", "B", "B", "B", "B", "B", "B", "B", "B", "B", "B", "B", "B", "B", "B", "B", "B", "B", "B", "Gd", "Gd", "Gd", "Gd", "Gd", "B", "B", "B", "B", "B", "B", "B", "B", "B", "B", "B", "B", "B", "B", "B", "B", "B", "B", "B", "B", "B", "B", "B", "B", "B", "B", "B", "B", "B", "B", "Gd", "Gd", "Gd", "Gd", "Gd", "B", "B", "B", "B", "B"], "cartesian_positions_angstrom": [[3.124, 3.588, -15.272], [0.187, 3.303, -15.223], [3.603, 5.052, -15.226], [1.656, 2.825, -15.231], [1.167, 9.958, -15.201], [0.422, 11.446, -15.216], [5.095, 5.773, -15.204], [-1.286, 2.548, -15.167], [-4.223, 6.029, -15.155], [2.854, 6.524, -15.181], [-3.494, 4.535, -15.146], [-2.279, 8.282, -15.16], [4.342, 7.255, -15.148], [0.661, 8.497, -15.076], [-0.825, 7.775, -15.074], [-3.743, 7.513, -15.094], [1.382, 7.008, -15.056], [-2.032, 4.028, -15.058], [-0.12, 6.276, -15.029], [-0.573, 4.78, -15.069], [-4.635, 4.9, -13.932], [-3.365, 8.782, -13.899], [3.938, 6.128, -13.876], [-0.843, 3.527, -13.826], [0.248, 7.414, -13.689], [0.324, 1.118, -13.416], [1.478, 4.896, -13.45], [-0.932, 9.958, -13.381], [2.773, 8.622, -13.272], [-2.246, 6.243, -13.069], [-4.633, 4.746, -12.249], [2.942, 2.976, -12.227], [3.448, 6.054, -12.184], [-0.269, 3.291, -12.129], [0.074, 7.375, -11.9], [3.124, 4.539, -11.547], [-3.238, 4.578, -11.473], [0.169, 10.809, -11.418], [-3.18, 7.804, -11.42], [3.199, 7.364, -11.367], [-0.041, 4.652, -11.388], [-0.032, 1.926, -11.332], [-1.592, 7.673, -10.459], [1.611, 7.589, -10.446], [-1.65, 4.622, -10.386], [-1.425, 10.784, -10.39], [1.504, 1.602, -10.332], [-1.516, 1.556, -10.331], [1.53, 4.615, -10.312], [-4.594, 4.602, -10.185], [-1.491, 9.222, -9.327], [-1.573, 6.167, -9.296], [1.546, 9.15, -9.27], [4.67, 6.14, -9.259], [-1.587, 3.103, -9.248], [1.538, 6.136, -9.246], [-4.628, 6.192, -9.224], [1.552, 3.107, -9.211], [-3.048, 9.246, -8.185], [-0.02, 6.146, -8.191], [3.101, 6.152, -8.181], [0.012, 9.196, -8.186], [-0.018, 3.099, -8.169], [-3.08, 6.184, -8.163], [3.07, 9.217, -8.155], [0.006, -0.004, -8.14], [3.102, 4.619, -7.084], [-3.092, 4.622, -7.083], [0.008, 10.748, -7.083], [-0.01, 7.677, -7.083], [-0.014, 4.625, -7.075], [-3.066, 7.713, -7.078], [-0.007, 1.55, -7.076], [3.085, 7.683, -7.073], [1.543, 4.619, -6.001], [1.541, 1.55, -5.994], [-1.529, 10.771, -5.988], [-1.549, 4.62, -5.99], [1.538, 7.686, -5.994], [1.538, 10.772, -5.987], [-1.538, 7.695, -5.985], [4.619, 7.696, -5.983], [-1.542, 3.08, -4.897], [-1.542, 6.156, -4.896], [-4.62, 6.161, -4.902], [1.539, 3.083, -4.902], [1.539, 6.152, -4.901], [1.539, 9.229, -4.901], [-1.537, 9.233, -4.896], [4.621, 6.155, -4.897], [0.0, 0.0, -3.81], [0.0, 3.079, -3.81], [-3.079, 3.079, -3.81], [-3.079, 6.157, -3.81], [3.079, 3.079, -3.81], [3.079, 6.157, -3.81], [0.0, 6.157, -3.81], [0.0, 9.236, -3.81], [0.0, 1.539, -2.721], [0.0, 4.618, -2.721], [-3.079, 4.618, -2.721], [-3.079, 7.696, -2.721], [3.079, 4.618, -2.721], [3.079, 7.696, -2.721], [0.0, 7.696, -2.721], [0.0, 10.775, -2.721], [1.539, 10.775, -1.633], [1.539, 1.539, -1.633], [4.618, 7.696, -1.633], [-1.539, 4.618, -1.633], [-1.539, 7.696, -1.633], [4.618, 4.618, -1.633], [1.539, 4.618, -1.633], [1.539, 7.696, -1.633], [-4.618, 6.157, -0.544], [1.539, 3.079, -0.544], [-1.539, 3.079, -0.544], [-1.539, 6.157, -0.544], [-1.539, 9.236, -0.544], [4.618, 6.157, -0.544], [1.539, 6.157, -0.544], [1.539, 9.236, -0.544], [-3.079, 3.079, 0.544], [-3.079, 6.157, 0.544], [0.0, 0.0, 0.544], [0.0, 3.079, 0.544], [0.0, 6.157, 0.544], [0.0, 9.236, 0.544], [3.079, 3.079, 0.544], [3.079, 6.157, 0.544], [-3.079, 4.618, 1.633], [-3.079, 7.696, 1.633], [0.0, 1.539, 1.633], [0.0, 4.618, 1.633], [0.0, 7.696, 1.633], [0.0, 10.775, 1.633], [3.079, 4.618, 1.633], [3.079, 7.696, 1.633], [4.618, 7.696, 2.721], [-1.539, 4.618, 2.721], [-4.618, 4.618, 2.721], [1.539, 1.539, 2.721], [1.539, 4.618, 2.721], [1.539, 7.696, 2.721], [-1.539, 7.696, 2.721], [4.618, 4.618, 2.721], [-1.539, 3.079, 3.81], [-1.539, 6.157, 3.81], [-4.618, 6.157, 3.81], [1.539, 3.079, 3.81], [1.539, 6.157, 3.81], [1.539, 9.236, 3.81], [-1.539, 9.236, 3.81], [4.618, 6.157, 3.81], [-0.004, 0.001, 4.902], [0.01, 3.068, 4.904], [-3.077, 3.068, 4.902], [-3.081, 6.149, 4.891], [3.068, 3.089, 4.903], [3.082, 6.155, 4.902], [0.003, 6.166, 4.891], [-0.001, 9.247, 4.902], [0.034, 4.623, 5.963], [-3.112, 7.692, 5.963], [-3.073, 4.606, 5.983], [-0.005, 7.709, 5.982], [-0.013, 10.794, 6.005], [3.091, 7.678, 6.003], [-0.001, 1.522, 6.013], [3.08, 4.635, 6.013], [-1.492, 4.595, 7.018], [-1.586, 7.718, 7.018], [1.537, 10.772, 7.073], [1.542, 7.699, 7.071], [1.538, 4.643, 7.105], [-4.616, 7.671, 7.105], [4.628, 7.681, 7.121], [4.607, 4.637, 7.122], [-1.539, 6.157, 8.005], [1.54, 9.235, 8.116], [1.54, 3.079, 8.138], [-1.491, 3.087, 8.162], [-1.589, 9.228, 8.157], [-4.582, 6.121, 8.243], [1.504, 6.193, 8.243], [4.619, 6.16, 8.29], [-3.078, 3.312, 9.191], [-0.002, 9.002, 9.186], [-2.914, 5.867, 9.215], [-0.163, 6.452, 9.214], [0.061, 2.978, 9.27], [3.018, 3.177, 9.27], [0.052, 12.201, 9.404], [3.027, 6.265, 9.403], [2.673, 4.703, 10.673], [0.4, 1.454, 10.668], [3.195, 8.241, 10.725], [-0.111, 10.242, 10.708], [-1.533, 6.153, 10.787], [0.829, 7.466, 11.831], [-3.892, 4.829, 11.826], [-0.31, 3.711, 11.947], [4.617, 6.158, 11.955], [-2.766, 8.596, 11.941], [2.246, 4.868, 12.302], [0.834, 1.286, 12.293], [3.362, 8.53, 12.366], [-0.277, 9.936, 12.343], [-1.534, 6.151, 12.411], [1.051, 5.29, 13.626], [-4.124, 7.014, 13.61], [-2.4, 3.556, 13.664], [-0.673, 8.75, 13.646], [2.529, 6.02, 13.636], [-5.602, 6.286, 13.621], [1.297, 2.337, 13.636], [1.789, 3.81, 13.641], [-0.419, 5.796, 13.682], [-2.655, 6.508, 13.673], [2.27, 8.975, 13.685], [0.815, 9.489, 13.664], [-1.401, 10.236, 13.686], [-1.67, 2.07, 13.708], [-1.174, 7.277, 13.722], [-1.899, 5.028, 13.719], [0.092, 10.969, 13.689], [2.993, 7.495, 13.713], [-0.196, 1.602, 13.706], [3.28, 4.546, 13.706], [0.947, 1.224, 14.896], [-0.295, 9.855, 14.915], [-1.542, 6.151, 14.946], [3.382, 8.614, 14.949], [2.144, 4.918, 14.91], [4.622, 6.155, 15.647], [-2.782, 8.618, 15.632], [-3.993, 4.92, 15.626], [0.914, 7.383, 15.641], [-0.281, 3.682, 15.64], [0.937, 1.216, 16.53], [-0.301, 9.847, 16.543], [-1.545, 6.137, 16.564], [3.393, 8.623, 16.591], [2.15, 4.93, 16.547], [-0.185, 1.594, 17.776], [-1.423, 10.214, 17.782], [-2.646, 6.524, 17.805], [2.277, 8.986, 17.828], [1.039, 5.296, 17.794], [1.302, 2.339, 17.767], [0.07, 10.954, 17.799], [-1.163, 7.264, 17.776], [-2.395, 3.57, 17.848], [2.522, 6.038, 17.8], [-5.596, 6.265, 17.787], [-0.677, 8.727, 17.766], [-1.904, 5.034, 17.814], [3.015, 7.503, 17.831], [1.779, 3.811, 17.788], [-4.112, 7.011, 17.786], [0.81, 9.468, 17.782], [-0.424, 5.779, 17.791], [-1.652, 2.082, 17.829], [3.267, 4.551, 17.798], [0.931, 1.239, 19.012], [-0.306, 9.813, 19.015], [-1.514, 6.165, 19.028], [3.384, 8.604, 19.098], [2.137, 4.931, 19.043], [4.629, 6.15, 19.884], [-2.761, 8.617, 19.892], [-3.992, 4.925, 19.901], [0.946, 7.384, 19.997], [-0.324, 3.674, 19.972], [0.91, 1.258, 20.636], [-0.294, 9.804, 20.638], [-1.49, 6.153, 20.648], [3.372, 8.595, 20.756], [2.132, 4.937, 20.687]]}}], "notes_on_the_results": {"notes": ["the search could add or remove atoms at the chemical potentials given, as if from a reservoir, and the interface energy includes what that gained; had the two crystals been their only source, with pure elements left over, the same cells would give 2.80 J/m², or less if those elements reacted in turn"]}, "run_times": ["structure search with the learned potential PET-MAD, 2 runs (124 to 279 atoms): 580 to 2,759 s each on 16 vCPUs (AMD EPYC, Intel Xeon).", "r²SCAN relaxation in our DFT code, 2 runs (124 to 279 atoms): 87 to 786 s each on 16 vCPUs (AMD EPYC).", "r²SCAN single point in our DFT code, 2 runs (124 to 279 atoms): 188 to 924 s each on 16 vCPUs (AMD EPYC, Intel Xeon)."]}